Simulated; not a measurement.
{"formula": "Mo2RuB2", "space_group": "Pnnm", "property": "Mössbauer parameters", "of": {"nucleus": "99Ru"}, "method": {"name": "r²SCAN", "program": "dft", "known_error": "In our tests its isomer shifts missed 11 measured ones by 0.06 mm/s on average, of a range of 1.9."}, "notes": ["The parameters are for atoms at rest. Velocities are for the γ ray of 89.4 keV. The coupling is eQVzz, for the excited level's tabulated quadrupole moment Q of +231 mb (Stone, IAEA, INDC(NDS)-0833, 2021).", "The isomer shift is against Ru metal, from the density at the nucleus by a straight line that is fitted to the measured shifts of 11 sites. Four of those are complex ions, which we calculated in salts of our own choice. We haven't compared this nucleus's calculated couplings with measured ones."], "structure": {"cell": {"a": 7.473, "b": 9.578, "c": 3.077}, "sites": [["Mo", "4g", 0.0775, 0.1389, 0], ["Mo", "4g", 0.3075, 0.8693, 0], ["Ru", "4g", 0.1187, 0.6069, 0], ["B", "4g", 0.3788, 0.2662, 0], ["B", "4g", 0.3857, 0.46, 0]], "relaxed_in": "r²SCAN", "starting_structure": "a calculated one from the Materials Project"}, "values": {"sites": {"Ru": {"isomer_shift_mm_per_s": -0.14, "quadrupole_coupling_mm_per_s": 0.5, "Vzz_1e21_V_per_m2": 6.47, "asymmetry": 0.42, "Vzz_axis": "along c"}}}, "ground_state": {"method": "r²SCAN", "program": "dft", "energy_above_hull_meV_per_atom": 15, "magnetic_order": "none"}, "notes_on_the_results": {"notes": ["By Löwdin's projections, Ru's d orbitals hold 7.18 electrons, and dxy + dx²−y² − (dxz + dyz)/2 − dz² is +0.06, with z along the axis of Vzz. These counts move charge from anions to cations, so they compare only between sites with like neighbours, and to about 0.03 electron. A positive imbalance makes Vzz more positive, but uneven p orbitals, which aren't counted, often outweigh it."]}, "run_times": {"this_property": ["r²SCAN single point with electric field gradients, 2 runs (20 atoms): 13 s (400 k-points) and 15 s (840 k-points) on 16 vCPUs (AMD EPYC).", "r²SCAN single point (20 atoms, 400 k-points): 16 s on 16 vCPUs (Intel Xeon).", "Together these used 12 vCPU-minutes."]}}